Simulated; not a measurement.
{"formula": "CoRhTe4", "space_group": "P2/m", "property": "magnetic ground state among collinear orders", "method": {"name": "r²SCAN+rVV10", "program": "dft", "known_error": "On metals of V to Ni other than oxides and halides in our tests, it told rightly whether a magnet has a net moment or is an antiferromagnet in 82 of 96, made strong magnets' net moments 14% too large on average, and gave moments to 13 of 22 that have no magnetic order. Its competing phases and elements may have used any of our builds. Put on one zero, their energies agreed within 0.13 meV per atom in nine of ten, but about one magnetic run in fifty ended in another state."}, "notes": ["The values leave out spin–orbit coupling."], "structure": {"cell": {"a": 5.494, "b": 3.819, "c": 6.667, "beta": 90.35}, "sites": [["Co", "1a", 0, 0, 0], ["Rh", "1f", 0, 0.5, 0.5], ["Te", "2m", 0.2507, 0, 0.3227], ["Te", "2n", 0.2399, 0.5, 0.844]], "relaxed_in": "r²SCAN+rVV10", "starting_structure": "a calculated one from the Alexandria database"}, "values": {"magnetic_order": "none", "kind_of_order_is_decided_in_this_method": true, "net_moment_μB_per_formula_unit": 0.0}, "ground_state": {"method": "r²SCAN+rVV10", "program": "dft", "energy_above_hull_meV_per_atom": 34}, "notes_on_the_results": {"notes": ["Another structure of this formula, one built by analogy with a form of CoRhS₄, in space group P2_1/c, lies 28 meV per atom below the crystal.", "No lower state came from starting with parallel or opposed spins."]}}